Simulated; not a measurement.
{"formula": "KTbP2O7·2H2O", "space_group": "P2_1/c", "property": "orbital make-up of the electronic states", "method": {"name": "r²SCAN, with Löwdin's projections of the states", "program": "our DFT code", "known_error": "In our tests on 61 crystals, our DFT code and VASP agreed within 0.05 eV on a centre and 1 point on a share nine times in ten, but another choice of orbitals often changes a share by 10 to 60% of itself, and typically moves a centre by 0.1 eV, or by 0.3 for an early metal's d and 0.7 for a metal's p."}, "notes": ["Our DFT code projects the states on free atoms' orbitals, made orthogonal by Löwdin's method, and our own script averages over energy, so counts and shares are approximate.", "A shell's centre is the mean energy of the middle 80% of its filled states, over all its element's atoms, and its marks are the means around their 10% and 90% points. Its count includes its share of the bonds, so a formally empty shell has one too.", "What a shell has below the lowest energy that is counted, as in the 2s bands of N, O and F, is left out, so its count can be short.", "Energies are from the valence-band top, and states are counted down to −12 eV, or −17 for K 3p. A shell may have gaps between its marks, so its centre is a mean and needn't be a level. Weight in a distant band can pull a mark far out, and the centre too.", "The shares of the highest filled and the lowest empty state are means over any states that are degenerate with them. Those within 0.3 eV can differ, since a flatter band nearby can outweigh that state.", "The d shell of Tb is wide enough to take in part of the neighbours' states, so its weight in the filled states can be too high.", "The remaining notes are on the crystal's structure and ground state.", "Tb is calculated as trivalent, with its 4f electrons held in the core, so their moment and levels are left out. Its PAW file is pslibrary's, regenerated with an added f projector that was set by agreement with VASP.", "Tb's filled 4f level can really lie above the anions' bands, and narrow the gap greatly.", "The gap in r²SCAN is usually too narrow, unless a real 4f level lies inside it."], "caution": "Some of these results are doubtful; see the notes after them.", "values": {"filled_shells": {"K 3p": {"electrons_per_atom": 6.0, "centre_eV": -10.97, "lower_mark_eV": -11.0, "upper_mark_eV": -10.9}, "Tb 5d": {"electrons_per_atom": 1.2, "centre_eV": -3.44, "lower_mark_eV": -6.2, "upper_mark_eV": -0.9}, "H 1s": {"electrons_per_atom": 0.4, "centre_eV": -6.7, "lower_mark_eV": -7.5, "upper_mark_eV": -3.9}, "P 3p": {"electrons_per_atom": 1.1, "centre_eV": -4.87, "lower_mark_eV": -8.0, "upper_mark_eV": -2.3}, "O 2p": {"electrons_per_atom": 5.0, "centre_eV": -2.72, "lower_mark_eV": -6.5, "upper_mark_eV": -0.6}}, "shares_within_0.3_eV_of_the_valence_band_top_percent": {"O 2p": 98, "Tb 5d": 1, "the rest": 1}, "shares_within_0.3_eV_of_the_conduction_band_bottom_percent": {"H 1s": 16, "Tb 5d": 3, "O 2p": 3, "the rest": 78}, "shares_of_the_highest_filled_state_percent": {"O 2p": 98, "the rest": 1}, "shares_of_the_lowest_empty_state_percent": {"H 1s": 15, "Tb 5d": 2, "O 2p": 1, "the rest": 81}}, "structure": {"cell": {"a": 7.731, "b": 10.483, "c": 10.142, "beta": 92.96}, "sites": [["K", "4e", 0.2481, 0.2198, 0.3493], ["Tb", "4e", 0.2487, 0.6194, 0.1692], ["H", "4e", 0.0361, 0.1904, 0.0403], ["H", "4e", 0.2106, 0.494, 0.4547], ["H", "4e", 0.0769, 0.0764, 0.1314], ["H", "4e", 0.3443, -0.1082, 0.958], ["P", "4e", 0.1056, 0.605, 0.8335], ["P", "4e", 0.4671, 0.6519, 0.8755], ["O", "4e", -0.0052, 0.5122, 0.2131], ["O", "4e", 0.085, 0.7142, 0.7358], ["O", "4e", 0.0746, 0.6458, 0.9742], ["O", "4e", 0.1226, 0.124, 0.058], ["O", "4e", 0.2758, 0.5524, 0.4001], ["O", "4e", 0.3063, 0.5569, 0.8327], ["O", "4e", 0.3704, 0.0731, 0.6357], ["O", "4e", 0.4376, 0.694, 0.0159], ["O", "4e", 0.4576, 0.7375, 0.2796]], "relaxed_in": "r²SCAN", "starting_structure": "a calculated one from the Materials Project"}, "ground_state": {"method": "r²SCAN", "program": "our DFT code", "energy_above_hull_meV_per_atom": 22, "magnetic_order_without_4f_moments": "none"}, "notes_on_the_results": {"notes": ["The highest energy at which K 3p holds most of the states is −10.90 eV, and the next band begins 1.70 eV above that.", "The rest of the states lies in shells that aren't named, such as most elements' outer s, or in no orbital, as between the atoms. At the conduction-band bottom it is so large that the named shells are a poor description. Most metals' empty p shells aren't projected on, so their neighbours' counts and shares take in part of that weight."]}, "run_times": {"this_property": ["Our DFT code, r²SCAN single point with density of states (68 atoms, 36 k-points, 252-point k-mesh for the density of states): 3.3 min on 16 vCPUs (AMD EPYC)."]}}